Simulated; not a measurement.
{"series": "on α-cristobalite SiO₂(101) with 4.9 single silanols per nm²: first a precursor of Al binds at O–H and loses Me as CH₄; and in this step O₃ enters the grafted atom's bond to Me", "what_changes": "the rest of the precursor", "about": "These values are gathered from the members' own records, and the series may have further members that aren't given here. A pair of members is compared in the methods that have both. The methods disagree on it if two put it in opposite orders, each by more than any stated margin, and it's otherwise too close to tell if one is within that margin. Signs are counted likewise. A percentage is null where the mean size is within the margin. Agreement between methods doesn't show that they're right.", "quantities": [{"quantity": "the barrier from the lowest earlier minimum on the surface to the saddle, in eV", "methods_and_checks": [{"for": ["AlMe₂(OiPr) monomer", "AlMe₂Cl monomer"], "about": "Plane-wave PAW DFT on slabs in the DFT code, with no zero-point terms. A learned potential proposed the structures, r²SCAN+rVV10 converged them, and any other method is a single point on those. This sort of step hasn't been checked against measurements. Where 17 of our saddles' energies from the gas were set against experiments, mostly for small molecules on silicon and metals, r²SCAN+rVV10 was off by 0.38 eV on average (70% of their mean size), and too low in 16. On the same structures the error was 0.30 eV (55%) in rev-vdW-DF2, 0.28 eV (51%) in RPBE. RPBE has no dispersion term, so can put a state that dispersion binds, as it does a large adsorbed molecule, far too high. The methods' agreement is therefore also counted without it."}, {"for": ["AlMe₃ monomer"], "about": "Plane-wave PAW DFT on slabs in the DFT code, with no zero-point terms. A learned potential proposed the structures, r²SCAN+rVV10 converged them, and any other method is a single point on those. This sort of step hasn't been checked against measurements. Where 17 of our saddles' energies from the gas were set against experiments, mostly for small molecules on silicon and metals, r²SCAN+rVV10 was off by 0.38 eV on average (70% of their mean size), and too low in 16. On the same structures the error was 0.30 eV (55%) in rev-vdW-DF2, 0.28 eV (51%) in RPBE. RPBE has no dispersion term, so can put a state that dispersion binds, as it does a large adsorbed molecule, far too high. The methods' agreement is therefore also counted without it. A value “on a cluster” is a hybrid's on the slab, corrected to the named method on a cluster that is cut from it, and so isn't independent of that hybrid's."}], "members": [{"member": "AlMe₂(OiPr) monomer", "note": "Its own record lists a doubt.", "r²SCAN+rVV10": 0.07, "HSE06-D3(BJ)": 0.14, "rev-vdW-DF2": 0.05, "RPBE": 0.04}, {"member": "AlMe₂Cl monomer", "note": "No path was found."}, {"member": "AlMe₃ monomer", "note": "Its own record lists a doubt.", "r²SCAN+rVV10": 0.05, "HSE06-D3(BJ)": -0.01, "rev-vdW-DF2": 0.04, "RPBE": 0.1, "ωB97M-V": -0.09}], "agreement": {"margin": 0.03, "all methods but RPBE": {"on_each_member's_sign": {"agree": 1, "disagree": 1}, "on_each_pair's_order": {"agree": 0, "disagree": 0, "too_close_to_tell": 1}}, "all methods": {"on_each_member's_sign": {"agree": 1, "disagree": 1}, "on_each_pair's_order": {"agree": 0, "disagree": 1}}, "HSE06-D3(BJ) against r²SCAN+rVV10": {"on_each_member's_sign": {"agree": 1, "disagree": 0, "too_close_to_tell": 1}, "on_each_pair's_order": {"agree": 0, "disagree": 0, "too_close_to_tell": 1}, "mean_difference": 0.005, "mean_absolute_difference_as_percent_of_the_mean_size": 108.3, "mean_absolute_difference_in_changes_between_members_as_percent_of_their_mean_size": null}, "rev-vdW-DF2 against r²SCAN+rVV10": {"on_each_member's_sign": {"agree": 2, "disagree": 0}, "on_each_pair's_order": {"agree": 0, "disagree": 0, "too_close_to_tell": 1}, "mean_difference": -0.015, "mean_absolute_difference_as_percent_of_the_mean_size": 25.0, "mean_absolute_difference_in_changes_between_members_as_percent_of_their_mean_size": null}, "RPBE against r²SCAN+rVV10": {"on_each_member's_sign": {"agree": 2, "disagree": 0}, "on_each_pair's_order": {"agree": 0, "disagree": 0, "too_close_to_tell": 1}, "mean_difference": 0.01, "mean_absolute_difference_as_percent_of_the_mean_size": 66.7, "mean_absolute_difference_in_changes_between_members_as_percent_of_their_mean_size": null}}}, {"quantity": "the largest rise on the whole way from the reactants to the products, any desorption included, in eV", "methods_and_checks": [{"for": ["AlMe₂(OiPr) monomer", "AlMe₂Cl monomer"], "about": "Plane-wave PAW DFT on slabs in the DFT code, with no zero-point terms. A learned potential proposed the structures, r²SCAN+rVV10 converged them, and any other method is a single point on those. This sort of step hasn't been checked against measurements. Where 17 of our saddles' energies from the gas were set against experiments, mostly for small molecules on silicon and metals, r²SCAN+rVV10 was off by 0.38 eV on average (70% of their mean size), and too low in 16. On the same structures the error was 0.30 eV (55%) in rev-vdW-DF2, 0.28 eV (51%) in RPBE. RPBE has no dispersion term, so can put a state that dispersion binds, as it does a large adsorbed molecule, far too high. The methods' agreement is therefore also counted without it."}, {"for": ["AlMe₃ monomer"], "about": "Plane-wave PAW DFT on slabs in the DFT code, with no zero-point terms. A learned potential proposed the structures, r²SCAN+rVV10 converged them, and any other method is a single point on those. This sort of step hasn't been checked against measurements. Where 17 of our saddles' energies from the gas were set against experiments, mostly for small molecules on silicon and metals, r²SCAN+rVV10 was off by 0.38 eV on average (70% of their mean size), and too low in 16. On the same structures the error was 0.30 eV (55%) in rev-vdW-DF2, 0.28 eV (51%) in RPBE. RPBE has no dispersion term, so can put a state that dispersion binds, as it does a large adsorbed molecule, far too high. The methods' agreement is therefore also counted without it. A value “on a cluster” is a hybrid's on the slab, corrected to the named method on a cluster that is cut from it, and so isn't independent of that hybrid's."}], "members": [{"member": "AlMe₂(OiPr) monomer", "note": "Its own record lists a doubt.", "r²SCAN+rVV10": 0.07, "HSE06-D3(BJ)": 0.14, "rev-vdW-DF2": 0.05, "RPBE": 0.26}, {"member": "AlMe₂Cl monomer", "note": "No path was found."}, {"member": "AlMe₃ monomer", "note": "Its own record lists a doubt.", "r²SCAN+rVV10": 0.05, "HSE06-D3(BJ)": 0.0, "rev-vdW-DF2": 0.04, "RPBE": 0.1, "ωB97M-V": 0.0}], "agreement": {"margin": 0.03, "all methods but RPBE": {"on_each_member's_sign": {"agree": 1, "disagree": 0, "too_close_to_tell": 1}, "on_each_pair's_order": {"agree": 0, "disagree": 0, "too_close_to_tell": 1}}, "all methods": {"on_each_member's_sign": {"agree": 1, "disagree": 0, "too_close_to_tell": 1}, "on_each_pair's_order": {"agree": 0, "disagree": 0, "too_close_to_tell": 1}}, "HSE06-D3(BJ) against r²SCAN+rVV10": {"on_each_member's_sign": {"agree": 1, "disagree": 0, "too_close_to_tell": 1}, "on_each_pair's_order": {"agree": 0, "disagree": 0, "too_close_to_tell": 1}, "mean_difference": 0.01, "mean_absolute_difference_as_percent_of_the_mean_size": 100.0, "mean_absolute_difference_in_changes_between_members_as_percent_of_their_mean_size": null}, "rev-vdW-DF2 against r²SCAN+rVV10": {"on_each_member's_sign": {"agree": 2, "disagree": 0}, "on_each_pair's_order": {"agree": 0, "disagree": 0, "too_close_to_tell": 1}, "mean_difference": -0.015, "mean_absolute_difference_as_percent_of_the_mean_size": 25.0, "mean_absolute_difference_in_changes_between_members_as_percent_of_their_mean_size": null}, "RPBE against r²SCAN+rVV10": {"on_each_member's_sign": {"agree": 2, "disagree": 0}, "on_each_pair's_order": {"agree": 0, "disagree": 0, "too_close_to_tell": 1}, "mean_difference": 0.12, "mean_absolute_difference_as_percent_of_the_mean_size": 200.0, "mean_absolute_difference_in_changes_between_members_as_percent_of_their_mean_size": null}}}, {"quantity": "the saddle's energy from the gas, in eV", "methods_and_checks": [{"for": ["AlMe₂(OiPr) monomer", "AlMe₂Cl monomer"], "about": "Plane-wave PAW DFT on slabs in the DFT code, with no zero-point terms. A learned potential proposed the structures, r²SCAN+rVV10 converged them, and any other method is a single point on those. This sort of step hasn't been checked against measurements. Where 17 of our saddles' energies from the gas were set against experiments, mostly for small molecules on silicon and metals, r²SCAN+rVV10 was off by 0.38 eV on average (70% of their mean size), and too low in 16. On the same structures the error was 0.30 eV (55%) in rev-vdW-DF2, 0.28 eV (51%) in RPBE. RPBE has no dispersion term, so can put a state that dispersion binds, as it does a large adsorbed molecule, far too high. The methods' agreement is therefore also counted without it."}, {"for": ["AlMe₃ monomer"], "about": "Plane-wave PAW DFT on slabs in the DFT code, with no zero-point terms. A learned potential proposed the structures, r²SCAN+rVV10 converged them, and any other method is a single point on those. This sort of step hasn't been checked against measurements. Where 17 of our saddles' energies from the gas were set against experiments, mostly for small molecules on silicon and metals, r²SCAN+rVV10 was off by 0.38 eV on average (70% of their mean size), and too low in 16. On the same structures the error was 0.30 eV (55%) in rev-vdW-DF2, 0.28 eV (51%) in RPBE. RPBE has no dispersion term, so can put a state that dispersion binds, as it does a large adsorbed molecule, far too high. The methods' agreement is therefore also counted without it. A value “on a cluster” is a hybrid's on the slab, corrected to the named method on a cluster that is cut from it, and so isn't independent of that hybrid's."}], "members": [{"member": "AlMe₂(OiPr) monomer", "note": "Its own record lists a doubt.", "r²SCAN+rVV10": -0.25, "HSE06-D3(BJ)": 0.01, "rev-vdW-DF2": -0.18, "RPBE": 0.26}, {"member": "AlMe₂Cl monomer", "note": "No path was found."}, {"member": "AlMe₃ monomer", "note": "Its own record lists a doubt.", "r²SCAN+rVV10": -0.86, "HSE06-D3(BJ)": -0.63, "rev-vdW-DF2": -0.59, "RPBE": -0.33, "ωB97M-V": -0.6}], "agreement": {"margin": 0.03, "all methods but RPBE": {"on_each_member's_sign": {"agree": 1, "disagree": 0, "too_close_to_tell": 1}, "on_each_pair's_order": {"agree": 1, "disagree": 0}}, "all methods": {"on_each_member's_sign": {"agree": 1, "disagree": 1}, "on_each_pair's_order": {"agree": 1, "disagree": 0}}, "HSE06-D3(BJ) against r²SCAN+rVV10": {"on_each_member's_sign": {"agree": 1, "disagree": 0, "too_close_to_tell": 1}, "on_each_pair's_order": {"agree": 1, "disagree": 0}, "mean_difference": 0.245, "mean_absolute_difference_as_percent_of_the_mean_size": 44.1, "mean_absolute_difference_in_changes_between_members_as_percent_of_their_mean_size": 4.9}, "rev-vdW-DF2 against r²SCAN+rVV10": {"on_each_member's_sign": {"agree": 2, "disagree": 0}, "on_each_pair's_order": {"agree": 1, "disagree": 0}, "mean_difference": 0.17, "mean_absolute_difference_as_percent_of_the_mean_size": 30.6, "mean_absolute_difference_in_changes_between_members_as_percent_of_their_mean_size": 32.8}, "RPBE against r²SCAN+rVV10": {"on_each_member's_sign": {"agree": 1, "disagree": 1}, "on_each_pair's_order": {"agree": 1, "disagree": 0}, "mean_difference": 0.52, "mean_absolute_difference_as_percent_of_the_mean_size": 93.7, "mean_absolute_difference_in_changes_between_members_as_percent_of_their_mean_size": 3.3}}}, {"quantity": "the adsorption energy, in eV", "methods_and_checks": [{"for": ["AlMe₂(OiPr) monomer", "AlMe₂Cl monomer"], "about": "Plane-wave PAW DFT on slabs in the DFT code, with no zero-point terms. A learned potential proposed the structures, r²SCAN+rVV10 converged them, and any other method is a single point on those. This sort of step hasn't been checked against measurements. Where 17 of our saddles' energies from the gas were set against experiments, mostly for small molecules on silicon and metals, r²SCAN+rVV10 was off by 0.38 eV on average (70% of their mean size), and too low in 16. On the same structures the error was 0.30 eV (55%) in rev-vdW-DF2, 0.28 eV (51%) in RPBE. RPBE has no dispersion term, so can put a state that dispersion binds, as it does a large adsorbed molecule, far too high. The methods' agreement is therefore also counted without it."}, {"for": ["AlMe₃ monomer"], "about": "Plane-wave PAW DFT on slabs in the DFT code, with no zero-point terms. A learned potential proposed the structures, r²SCAN+rVV10 converged them, and any other method is a single point on those. This sort of step hasn't been checked against measurements. Where 17 of our saddles' energies from the gas were set against experiments, mostly for small molecules on silicon and metals, r²SCAN+rVV10 was off by 0.38 eV on average (70% of their mean size), and too low in 16. On the same structures the error was 0.30 eV (55%) in rev-vdW-DF2, 0.28 eV (51%) in RPBE. RPBE has no dispersion term, so can put a state that dispersion binds, as it does a large adsorbed molecule, far too high. The methods' agreement is therefore also counted without it. A value “on a cluster” is a hybrid's on the slab, corrected to the named method on a cluster that is cut from it, and so isn't independent of that hybrid's."}], "members": [{"member": "AlMe₂(OiPr) monomer", "note": "Its own record lists a doubt.", "r²SCAN+rVV10": -0.32, "HSE06-D3(BJ)": -0.13, "rev-vdW-DF2": -0.24, "RPBE": 0.22}, {"member": "AlMe₂Cl monomer", "note": "Its own record lists a doubt.", "r²SCAN+rVV10": -0.32, "HSE06-D3(BJ)": -0.21, "rev-vdW-DF2": -0.24, "RPBE": 0.13}, {"member": "AlMe₃ monomer", "note": "Its own record lists a doubt. In its adsorbed state the surface is already a radical, so the gas has begun to react.", "r²SCAN+rVV10": -0.91, "HSE06-D3(BJ)": -0.62, "rev-vdW-DF2": -0.64, "RPBE": -0.43, "ωB97M-V": -0.5}], "agreement": {"margin": 0.03, "all methods but RPBE": {"on_each_member's_sign": {"agree": 3, "disagree": 0}, "on_each_pair's_order": {"agree": 2, "disagree": 0, "too_close_to_tell": 1}}, "all methods": {"on_each_member's_sign": {"agree": 1, "disagree": 2}, "on_each_pair's_order": {"agree": 2, "disagree": 0, "too_close_to_tell": 1}}, "HSE06-D3(BJ) against r²SCAN+rVV10": {"on_each_member's_sign": {"agree": 3, "disagree": 0}, "on_each_pair's_order": {"agree": 2, "disagree": 0, "too_close_to_tell": 1}, "mean_difference": 0.197, "mean_absolute_difference_as_percent_of_the_mean_size": 38.1, "mean_absolute_difference_in_changes_between_members_as_percent_of_their_mean_size": 30.5}, "rev-vdW-DF2 against r²SCAN+rVV10": {"on_each_member's_sign": {"agree": 3, "disagree": 0}, "on_each_pair's_order": {"agree": 2, "disagree": 0, "too_close_to_tell": 1}, "mean_difference": 0.143, "mean_absolute_difference_as_percent_of_the_mean_size": 27.7, "mean_absolute_difference_in_changes_between_members_as_percent_of_their_mean_size": 32.2}, "RPBE against r²SCAN+rVV10": {"on_each_member's_sign": {"agree": 1, "disagree": 2}, "on_each_pair's_order": {"agree": 2, "disagree": 0, "too_close_to_tell": 1}, "mean_difference": 0.49, "mean_absolute_difference_as_percent_of_the_mean_size": 94.8, "mean_absolute_difference_in_changes_between_members_as_percent_of_their_mean_size": 15.3}}}, {"quantity": "the reaction energy, in eV", "methods_and_checks": [{"for": ["AlMe₂(OiPr) monomer", "AlMe₂Cl monomer"], "about": "Plane-wave PAW DFT on slabs in the DFT code, with no zero-point terms. A learned potential proposed the structures, r²SCAN+rVV10 converged them, and any other method is a single point on those. This sort of step hasn't been checked against measurements. Where 17 of our saddles' energies from the gas were set against experiments, mostly for small molecules on silicon and metals, r²SCAN+rVV10 was off by 0.38 eV on average (70% of their mean size), and too low in 16. On the same structures the error was 0.30 eV (55%) in rev-vdW-DF2, 0.28 eV (51%) in RPBE. RPBE has no dispersion term, so can put a state that dispersion binds, as it does a large adsorbed molecule, far too high. The methods' agreement is therefore also counted without it."}, {"for": ["AlMe₃ monomer"], "about": "Plane-wave PAW DFT on slabs in the DFT code, with no zero-point terms. A learned potential proposed the structures, r²SCAN+rVV10 converged them, and any other method is a single point on those. This sort of step hasn't been checked against measurements. Where 17 of our saddles' energies from the gas were set against experiments, mostly for small molecules on silicon and metals, r²SCAN+rVV10 was off by 0.38 eV on average (70% of their mean size), and too low in 16. On the same structures the error was 0.30 eV (55%) in rev-vdW-DF2, 0.28 eV (51%) in RPBE. RPBE has no dispersion term, so can put a state that dispersion binds, as it does a large adsorbed molecule, far too high. The methods' agreement is therefore also counted without it. A value “on a cluster” is a hybrid's on the slab, corrected to the named method on a cluster that is cut from it, and so isn't independent of that hybrid's."}], "members": [{"member": "AlMe₂(OiPr) monomer", "note": "Its own record lists a doubt.", "r²SCAN+rVV10": -3.5, "HSE06-D3(BJ)": -3.38, "rev-vdW-DF2": -3.19, "RPBE": -2.5}, {"member": "AlMe₂Cl monomer", "note": "Its own record lists a doubt.", "r²SCAN+rVV10": -3.53, "HSE06-D3(BJ)": -3.45, "rev-vdW-DF2": -3.2, "RPBE": -2.54, "ωB97M-V": -3.7}, {"member": "AlMe₃ monomer", "note": "Its own record lists a doubt.", "r²SCAN+rVV10": -3.74, "HSE06-D3(BJ)": -3.69, "rev-vdW-DF2": -3.46, "RPBE": -2.74, "ωB97M-V": -3.95}], "agreement": {"margin": 0.03, "all methods but RPBE": {"on_each_member's_sign": {"agree": 3, "disagree": 0}, "on_each_pair's_order": {"agree": 2, "disagree": 0, "too_close_to_tell": 1}}, "all methods": {"on_each_member's_sign": {"agree": 3, "disagree": 0}, "on_each_pair's_order": {"agree": 2, "disagree": 0, "too_close_to_tell": 1}}, "HSE06-D3(BJ) against r²SCAN+rVV10": {"on_each_member's_sign": {"agree": 3, "disagree": 0}, "on_each_pair's_order": {"agree": 2, "disagree": 0, "too_close_to_tell": 1}, "mean_difference": 0.0833, "mean_absolute_difference_as_percent_of_the_mean_size": 2.3, "mean_absolute_difference_in_changes_between_members_as_percent_of_their_mean_size": 29.2}, "rev-vdW-DF2 against r²SCAN+rVV10": {"on_each_member's_sign": {"agree": 3, "disagree": 0}, "on_each_pair's_order": {"agree": 2, "disagree": 0, "too_close_to_tell": 1}, "mean_difference": 0.307, "mean_absolute_difference_as_percent_of_the_mean_size": 8.5, "mean_absolute_difference_in_changes_between_members_as_percent_of_their_mean_size": 20.8}, "ωB97M-V against r²SCAN+rVV10": {"on_each_member's_sign": {"agree": 2, "disagree": 0}, "on_each_pair's_order": {"agree": 1, "disagree": 0}, "mean_difference": -0.19, "mean_absolute_difference_as_percent_of_the_mean_size": 5.2, "mean_absolute_difference_in_changes_between_members_as_percent_of_their_mean_size": 19.0}, "RPBE against r²SCAN+rVV10": {"on_each_member's_sign": {"agree": 3, "disagree": 0}, "on_each_pair's_order": {"agree": 2, "disagree": 0, "too_close_to_tell": 1}, "mean_difference": 0.997, "mean_absolute_difference_as_percent_of_the_mean_size": 27.8, "mean_absolute_difference_in_changes_between_members_as_percent_of_their_mean_size": 4.2}}}]}